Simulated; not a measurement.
{"formula": "Ba3SrTa2O9", "space_group": "P6_3/m", "property": "electronic permittivity and Born charges", "method": {"name": "HSE06 perturbation theory, with the ions held, on the structure from r²SCAN", "program": "dft", "known_error": "In our tests of HSE06 on 19 crystals without moments, the electronic permittivity was typically 2% from the measured one, and at worst 35% too low."}, "notes": ["The indices and the reflectance, at normal incidence, hold well below the gap and above the vibrations, and the polarisability is by Clausius and Mossotti's relation. A single permittivity is a mean over directions, and the single index and the reflectance follow from the mean electronic permittivity. The principal indices are listed lowest first, and the birefringence is their spread.", "Tensors have x along a and y in the plane of a and b, and a Born tensor is that of the atom at its site's listed position, with a row for each direction of the field. An element's sites are numbered in the structure's order.", "The structure's stability wasn't tested in HSE06.", "The values leave out spin–orbit coupling.", "The remaining notes are on the crystal's structure and ground state.", "In a wide-gap oxide of Ti, V, Nb, Ta, Mo or W, the gap in r²SCAN is typically 0 to 15% below the measured edge of absorption, by our tests."], "values": {"electronic_permittivity": 3.55, "refractive_index": 1.88, "principal_refractive_indices": [1.827, 1.911, 1.911], "birefringence": 0.084, "reflectance_below_the_gap": 0.094, "electronic_polarisability_Å3_per_formula_unit": 27.2, "electronic_permittivity_tensor": [[3.65, 0, 0], [0, 3.65, 0], [0, 0, 3.34]], "born_charges_e": [{"site": "Ba1", "mean": 2.64, "tensor": [[3.0, -0.01, 0], [0.01, 3.0, 0], [0, 0, 1.93]]}, {"site": "Ba2", "mean": 2.76, "tensor": [[3.0, -0.1, 0], [0.1, 3.0, 0], [0, 0, 2.28]]}, {"site": "Sr", "mean": 2.98, "tensor": [[2.76, 0.17, 0], [-0.17, 2.76, 0], [0, 0, 3.42]]}, {"site": "Ta", "mean": 5.05, "tensor": [[5.2, 0.1, 0], [-0.1, 5.2, 0], [0, 0, 4.74]]}, {"site": "O1", "mean": -2.39, "tensor": [[-1.78, -0.27, 0], [-0.25, -2.95, 0], [0, 0, -2.45]]}, {"site": "O2", "mean": -2.34, "tensor": [[-1.84, -0.42, -0.14], [-0.38, -3.18, -0.88], [-0.13, -0.99, -2.01]]}]}, "structure": {"cell": {"a": 6.084, "c": 15.465}, "sites": [["Ba", "2a", 0, 0, 0.25], ["Ba", "4f", "1/3", "2/3", 0.1194], ["Sr", "2b", 0, 0, 0], ["Ta", "4f", "1/3", "2/3", 0.6544], ["O", "6h", 0.4758, 0.0452, 0.25], ["O", "12i", 0.1147, 0.3551, 0.5986]], "relaxed_in": "r²SCAN", "starting_structure": "a measured one from the Crystallography Open Database"}, "ground_state": {"method": "r²SCAN", "program": "dft", "energy_above_hull_meV_per_atom": 0, "magnetic_order": "none"}, "run_times": {"this_property": ["HSE06 single point (30 atoms, 9 k-points): 16 s on 16 vCPUs (AMD EPYC).", "HSE06 DFPT permittivity and Born charges with their ground state (30 atoms, 9 k-points, further k-points of its own for the field's response): 53 s on 32 vCPUs (AMD EPYC).", "Together these used 33 vCPU-minutes."]}}